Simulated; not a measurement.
{"formula": "ScAg2Ga2", "space_group": "R-3m", "property": "optical response and colour of a metal", "method": {"name": "r²SCAN", "program": "dft", "known_error": "In our tests on 21 metals, its reflectance near 633 nm missed the measured one by 4 percentage points in the median, but by 19 to 28 in copper, TiN and AuAl₂, and in an earlier test by 38 in VN."}, "notes": ["The spectrum is that of independent particles, without local fields or spin–orbit coupling. The free electrons' damping isn't calculated, but taken as 0.1 eV. The transitions between bands are smeared by 0.1 eV, and their lifetimes, which would smooth peaks and dips, are left out.", "A reflectance is a flat surface's at normal incidence, and the colour is that of its mirror reflection in daylight. They and ε are means over polarisations. The film is free-standing and has that mean ε, and the sunlight is AM1.5G. The sphere is far smaller than the wavelength, and a value for a range is a mean over photon energy. The dip is the lowest clear local minimum from 390 to 750 nm, and its place is only rough.", "r²SCAN puts the filled d bands of Ag too high, so any transitions from them begin too low, in a true metal by some tenths of an eV.", "The lowest plasmon is taken as the first energy at which ε₁ rises through zero with an ε₂ under 2, or under 5 if that zero is sharp. The strongest peak of energy loss can lie far higher. Over 8 eV ε₁ often grazes zero, so the plasmon can be many eV wide, and another zero could have counted. Its energy hasn't been tested against measurement."], "values": {"unscreened_plasma_energy_of_free_electrons_eV": 4.97, "least_unscreened_plasma_energy_over_polarisations_eV": 4.26, "polarisation_of_plasmon_and_onset": "along c", "lowest_plasmon_eV": 12.2, "interband_onset_eV": null, "reflectance_percent": {"450 nm": 51, "550 nm": 54, "633 nm": 56, "650 nm": 57}, "permittivity_at_633_nm": {"ε1": -3.3, "ε2": 16}, "dip_in_reflectance": {"wavelength_nm": 420, "reflectance_percent": 48}, "interband_ε2": {"0.5 eV": 40, "0.75 eV": 34, "1 eV": 32, "1.25 eV": 36, "1.5 eV": 28, "2 eV": 16, "3 eV": 15, "5 eV": 6.4}, "plasmonic_quality_−ε1/ε2_at_633_nm": 0.2, "colour_CIELAB": {"L*": 78, "a*": 2, "b*": 3, "C*": 3}, "sunlight_absorbed_by_an_opaque_piece_percent": 39, "daylight_through_a_10_nm_film_percent": 28, "width_of_hyperbolic_range_eV": 0.0, "absorption_of_a_small_sphere_in_water_um2_per_um3": {"400 to 700 nm": 16, "700 to 1350 nm": 4.5}, "mean_interband_ε2_from_800_to_2500_nm": 34}, "structure": {"cell": {"a": 4.438, "c": 15.605}, "sites": [["Sc", "3a", 0, 0, 0], ["Ag", "6c", 0, 0, 0.2103], ["Ga", "6c", 0, 0, 0.4122]], "relaxed_in": "r²SCAN", "starting_structure": "a calculated one from the Alexandria database"}, "ground_state": {"method": "r²SCAN", "program": "dft", "energy_above_hull_meV_per_atom": 132, "magnetic_order": "none"}, "notes_on_the_results": {"notes": ["The free electrons' plasma energy is 4.97 eV (4.3 across c and 6.2 along c). The plasmon is given for light polarised along c, where the crystal conducts best. With the transitions between bands, the lowest plasmon lies at 12.20 eV, where that polarisation's ε₁ rises through zero and ε₂, with the free electrons' part, is 0.79.", "For light polarised along c, the ε₂ of the transitions between bands is already over 1 at 0.3 eV, the lowest energy that is looked at, so no onset is given. A clear window, in which it stays under 1 just above the plasmon, is looked for only where the plasmon lies under 5 eV.", "At 633 nm, by axis, ε is −0.76 + 17i across c and −8.4 + 14i along c. Depending on the polarisation, it reflects 52% across c and 63% along c, a contrast of 10 points by the unrounded values.", "The absorption of a small sphere of it in water has no strong, clear peak between 0.5 and 5 eV, but rises to 85 μm² per μm³ by 5 eV. The sphere's plasmon needs ε₁ near −3.5 and a small ε₂.", "From 2.03 eV to 3.17 eV, ε₁ is negative for one polarisation and positive for another, and that is the widest of several such stretches. But to count as hyperbolic it has to be larger in size than ε₂ in both, and no such range is 0.05 eV wide. Within that stretch it comes nearest at 2.64 eV, where ε is 2.7 + 16i across c and −5.3 + 13i along c."]}, "run_times": {"this_property": ["r²SCAN single point with independent-particle optics (5 atoms, 700 k-points, 175-point k-mesh for the optics, 70 bands, k·p interpolation between the k-points): 46 s on 4 vCPUs (Intel Xeon)."]}}